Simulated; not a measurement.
{"formula": "C16H12N2S4", "space_group": "P-1", "property": "spin–orbit splittings at the band edges", "method": {"name": "r²SCAN with spin–orbit coupling", "program": "dft", "known_error": "In our tests on 11 semiconductors with no atom heavier than tellurium, r²SCAN's split-off energies were typically 5% under the measured ones (in Carrier and Wei, arXiv:cond-mat/0403409), while its gaps are usually too narrow, and its spin splittings have had only one test against measurement (Sakano et al., arXiv:1205.3005)."}, "notes": ["The bands, and so the gap, were made self-consistent with spin–orbit coupling, with no atom moved.", "The crystal has an inversion, which with time reversal keeps every level twofold, so no band's spins are split.", "Coordinates of k are in the reciprocal axes of the conventional cell.", "The remaining notes are on the crystal's structure and ground state.", "In a crystal of molecules, the gap in r²SCAN+rVV10 was typically 35 to 45% narrower than by G₀W₀ in our tests."], "values": {"r²SCAN_gap_without_the_coupling_eV": 2.84, "r²SCAN_gap_with_the_coupling_eV": 2.84, "valence_top_at": "zone-boundary point k = (0.5, 0, 0)", "conduction_bottom_at": "zone-boundary point k = (0.5, 0, −0.5)", "valence_spin_splitting_meV": 0, "valence_spin_splitting_coefficient_α_eV_Å": 0, "conduction_spin_splitting_meV": 0, "conduction_spin_splitting_coefficient_α_eV_Å": 0}, "structure": {"cell": {"a": 7.346, "b": 9.948, "c": 11.28, "alpha": 101.8, "beta": 103.66, "gamma": 99.99}, "sites": [["C", "2i", 0.1147, 0.2423, 0.4113], ["C", "2i", 0.1342, 0.0223, 0.2337], ["C", "2i", 0.1625, 0.7817, 0.1542], ["C", "2i", 0.1668, 0.8226, 0.2825], ["C", "2i", 0.179, 0.6482, 0.0986], ["C", "2i", 0.1883, 0.726, 0.3559], ["C", "2i", 0.2009, 0.5538, 0.1734], ["C", "2i", 0.2054, 0.5926, 0.3006], ["C", "2i", 0.3085, 0.4312, 0.6993], ["C", "2i", 0.3199, 0.2844, 0.498], ["C", "2i", 0.3322, 0.1997, 0.6926], ["C", "2i", 0.3335, 0.2448, 0.8189], ["C", "2i", 0.3453, 0.0628, 0.643], ["C", "2i", 0.3494, 0.1548, 0.8983], ["C", "2i", 0.3615, 0.9735, 0.7226], ["C", "2i", 0.3633, 0.0184, 0.8485], ["H", "2i", 0.0296, 0.1517, 0.4299], ["H", "2i", 0.0443, 0.3305, 0.4217], ["H", "2i", 0.175, 0.6185, 0], ["H", "2i", 0.1915, 0.7556, 0.4545], ["H", "2i", 0.2155, 0.449, 0.1327], ["H", "2i", 0.2239, 0.5183, 0.3581], ["H", "2i", 0.3382, 0.0263, 0.5443], ["H", "2i", 0.3513, 0.1902, 0.9963], ["H", "2i", 0.3728, 0.8663, 0.6871], ["H", "2i", 0.3742, 0.9454, 0.9076], ["H", "2i", 0.3975, 0.2027, 0.4771], ["H", "2i", 0.3989, 0.3825, 0.4874], ["N", "2i", 0.1511, 0.9592, 0.3244], ["N", "2i", 0.3192, 0.3055, 0.6295], ["S", "2i", 0.1097, 0.1949, 0.2469], ["S", "2i", 0.1357, 0.9213, 0.0869], ["S", "2i", 0.2952, 0.5777, 0.6524], ["S", "2i", 0.3146, 0.4192, 0.8519]], "relaxed_in": "r²SCAN+rVV10", "starting_structure": "a measured one from the Crystallography Open Database"}, "ground_state": {"method": "r²SCAN+rVV10", "program": "dft", "energy_above_hull_meV_per_atom": 192, "magnetic_order": "none"}, "notes_on_the_results": {"notes": ["Without the coupling, neither edge is a threefold level that lies clear of the other bands, so no split-off energy is given.", "The remaining notes are on the crystal's structure and ground state.", "Its volume ends 6% smaller than in the measured structure from which it began. The calculation leaves out thermal and zero-point expansion."]}, "run_times": {"this_property": ["r²SCAN single point, 2 runs (68 atoms): 13 s (12 k-points) and 13 s (60 k-points) on 16 vCPUs.", "r²SCAN single point with band energies, 2 runs (68 atoms, 12 k-points): 13 s (bands at 45 k-points) and 22 s (bands at 87 k-points) on 16 vCPUs (AMD EPYC).", "r²SCAN+SOC single point with band energies (68 atoms, 12 k-points, with a search for the band edges over many further k-points): 66 s on 16 vCPUs (Intel Xeon).", "Together these used 34 vCPU-minutes."]}}